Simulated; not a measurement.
{"formula": "Ti5Bi4", "space_group": "I4/m", "property": "magnetic ground state among collinear orders", "method": {"name": "r²SCAN", "program": "dft", "known_error": "On metals with no moment on V to Ni or in an f shell in our tests, it told rightly whether a magnet has a net moment or is an antiferromagnet in 4 of 7, gave moments to 7 of 18 that have no magnetic order, and made weak magnets' moments several times too large. Its competing phases and elements may have used any of our builds. Put on one zero, their energies agreed within 0.13 meV per atom in nine of ten, but about one magnetic run in fifty ended in another state."}, "notes": ["The moments are spins alone, and a site's is that within a sphere whose radius is about 0.4 of its atom's shortest bond.", "A label such as Ti1 counts that element's sites, in the structure's order.", "The values with spin–orbit coupling rest on a further run, with no atom moved and the spins started along c. All the others leave it out.", "The polarisation is averaged over about 0.1 eV.", "r²SCAN can give a metal moments that are too large, or that the real one lacks, and can choose the wrong order."], "caution": "Some of these results are doubtful; see the notes after them.", "values": {"magnetic_order": "ferromagnetic", "kind_of_order_is_decided_in_this_method": true, "net_moment_μB_per_formula_unit": 5.5, "magnetisation_T": 0.3, "site_moments_μB": {"Ti1": 1.13, "Ti2": 0.9, "Bi": -0.07}, "spin_polarisation_at_fermi_level_percent": 6, "with_spin_orbit": {"sizes_of_spin_moments_μB": {"Ti": {"from": 0.93, "to": 1.14}}, "net_spin_moment_μB_per_formula_unit": 5.69}, "without_it_on_the_same_k_points": {"sizes_of_spin_moments_μB": {"Ti": {"from": 0.92, "to": 1.15}}, "net_spin_moment_μB_per_formula_unit": 5.64}, "list_of_orders": [{"order": "parallel spins", "energy_meV_per_magnetic_atom": 0}, {"order": "spins opposed in none of the Ti1–Ti2 pairs at 2.99 Å, none of the Ti2–Ti2 pairs at 3.21 Å and half at 3.76 Å", "energy_meV_per_magnetic_atom": 18.2}, {"order": "spins opposed in none of the Ti1–Ti2 pairs at 2.99 Å, none of the Ti2–Ti2 pairs at 3.21 Å and all at 3.76 Å (0.6 to 1.2 μB on Ti)", "energy_meV_per_magnetic_atom": 28}]}, "structure": {"cell": {"a": 10.535, "c": 3.886}, "sites": [["Ti", "2a", 0, 0, 0], ["Ti", "8h", 0.3167, 0.3873, 0], ["Bi", "8h", 0.0637, 0.2818, 0]], "relaxed_in": "r²SCAN", "starting_structure": "a calculated one from the Alexandria database"}, "ground_state": {"method": "r²SCAN", "program": "dft", "energy_above_hull_meV_per_atom": 0}, "notes_on_the_results": {"notes": ["By their coarse meshes of k-points, the list's energies can be several meV off.", "This is the lowest state found from 12 collinear starts. The list's distances and energies, per Ti, are from rougher runs with fewer k-points, on the structure relaxed from parallel spins. With the two compared states relaxed and with the full k-points, the best other state lies 6.5 meV per Ti higher. The list leaves out further states, from +33 up.", "The best other state, which lay at +18.2 meV per Ti in the rougher runs, has relaxed into a structure that differs from the ground state's by a strain of up to 3.6% and shifts of up to 0.18 Å. A start with parallel spins that is relaxed from there reaches no clearly lower form."]}}